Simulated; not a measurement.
{"formula": "Sr2Pd3AgGe4", "space_group": "P-4m2", "property": "electric field gradients and quadrupole couplings", "method": {"name": "r²SCAN", "program": "our DFT code", "known_error": "In our tests on 74 crystals, 83 quadrupole couplings of various elements lay typically 10% from the measured ones, and within 25% four times in five, though small ones can be far off."}, "notes": ["The gradients are for atoms at rest. Vzz is the tensor's principal value of largest size. A coupling is the size of eQVzz/h, for the isotope's tabulated quadrupole moment Q (Stone, IAEA, INDC(NDS)-0833, 2021). A site's number counts its element's sites in the structure's order."], "caution": "Some of these results are doubtful; see the notes after them.", "structure": {"cell": {"a": 4.426, "c": 10.298}, "sites": [["Sr", "2g", 0, 0.5, 0.254], ["Pd", "1a", 0, 0, 0], ["Pd", "2g", 0, 0.5, 0.6223], ["Ag", "1b", 0.5, 0.5, 0], ["Ge", "1c", 0.5, 0.5, 0.5], ["Ge", "1d", 0, 0, 0.5], ["Ge", "2g", 0, 0.5, 0.8677]], "relaxed_in": "r²SCAN", "starting_structure": "a calculated one from the Alexandria database"}, "values": {"sites": {"Sr": {"Vzz_1e21_V_per_m2": 1.53, "asymmetry": 0.4, "isotope": "87Sr", "quadrupole_coupling_size_MHz": 11.2, "highest_NQR_line_MHz": 1.85}, "Pd1": {"Vzz_1e21_V_per_m2": 3.11, "asymmetry": 0.0, "isotope": "105Pd", "quadrupole_coupling_size_MHz": 49.6, "highest_NQR_line_MHz": 14.9}, "Pd2": {"Vzz_1e21_V_per_m2": -0.65, "asymmetry": 0.7, "isotope": "105Pd", "quadrupole_coupling_size_MHz": 10.4, "highest_NQR_line_MHz": 2.9}, "Ag": {"Vzz_1e21_V_per_m2": 3.47, "asymmetry": 0.0}, "Ge1": {"Vzz_1e21_V_per_m2": -8.71, "asymmetry": 0.0, "Vzz_axis": "along c", "isotope": "73Ge", "quadrupole_coupling_size_MHz": 41.3, "highest_NQR_line_MHz": 6.88}, "Ge2": {"Vzz_1e21_V_per_m2": -9.28, "asymmetry": 0.0, "Vzz_axis": "along c", "isotope": "73Ge", "quadrupole_coupling_size_MHz": 44.0, "highest_NQR_line_MHz": 7.33}, "Ge3": {"Vzz_1e21_V_per_m2": 1.3, "asymmetry": 0.35, "Vzz_axis": "along c (towards a neighbouring Pd)", "isotope": "73Ge", "quadrupole_coupling_size_MHz": 6.18, "highest_NQR_line_MHz": 1.02}}}, "ground_state": {"method": "r²SCAN", "program": "our DFT code", "energy_above_hull_meV_per_atom": 43, "magnetic_order": "none"}, "notes_on_the_results": {"notes": ["At Ge3, a coarser mesh of k-points changes the gradient by 6%.", "By Löwdin's projections, Ge1's p orbital along the axis of Vzz holds 1.06 electrons, and the two across it 0.85 each on average; Ge2's p orbital along the axis of Vzz holds 1.07 electrons, and the two across it 0.85 each on average; Ge3's p orbital along the axis of Vzz holds 0.97 electrons, and the two across it 1.03 each on average. These counts move charge from anions to cations, so they compare only between sites with like neighbours, and to about 0.03 electron. In our tests such counts followed large changes of a gradient, but not always those of about 10%.", "The gradient at Pd1 and Pd2 is what is left of large parts that cancel. In our repeats of gradients over 0.3 × 10²¹ V/m² that passed our other checks, our DFT code's and VASP's sizes differed by over a quarter at 3 of 36 sites of Pd and 12 of 55 of Pt.", "At Sr, Pd1, Pd2 and Ag, a coarser mesh of k-points may change the gradient by up to a quarter, or by 0.04 × 10²¹ V/m² where it is small."]}, "run_times": {"this_property": ["Our DFT code, r²SCAN single point with electric field gradients, 2 runs (10 atoms): 18 s (968 k-points) and 29 s (1,960 k-points) on 16 vCPUs (AMD EPYC).", "Our DFT code, r²SCAN single point (10 atoms, 432 k-points): 47 s on 4 vCPUs (AMD EPYC).", "Together these used 16 vCPU-minutes."]}}